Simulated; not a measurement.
{"formula": "Li2SrAsH", "space_group": "Cmcm", "property": "spin–orbit splittings at the band edges", "method": {"name": "r²SCAN with spin–orbit coupling", "program": "dft", "known_error": "In our tests on 11 semiconductors with no atom heavier than tellurium, r²SCAN's split-off energies were typically 5% under the measured ones (in Carrier and Wei, arXiv:cond-mat/0403409), while its gaps are usually too narrow, and its spin splittings have had only one test against measurement (Sakano et al., arXiv:1205.3005)."}, "notes": ["The bands, and so the gap, were made self-consistent with spin–orbit coupling, with no atom moved.", "The crystal has an inversion, which with time reversal keeps every level twofold, so no band's spins are split.", "Coordinates of k are in the reciprocal axes of the conventional cell.", "The remaining notes are on the crystal's structure and ground state.", "The gap in r²SCAN is typically 20 to 30% too narrow, by our tests."], "structure": {"cell": {"a": 4.236, "b": 11.128, "c": 7.307}, "sites": [["Li", "8f", 0, 0.1662, 0.0625], ["Sr", "4c", 0, 0.4343, 0.25], ["As", "4c", 0, 0.7154, 0.25], ["H", "4a", 0, 0, 0]], "relaxed_in": "r²SCAN", "starting_structure": "a calculated one from the Alexandria database"}, "values": {"r²SCAN_gap_without_the_coupling_eV": 1.64, "r²SCAN_gap_with_the_coupling_eV": 1.56, "valence_top_at": "zone-boundary point k = (0, 1, 0)", "conduction_bottom_at": "near k = (0.4, 0, 0)", "valence_spin_splitting_meV": 0, "valence_spin_splitting_coefficient_α_eV_Å": 0, "conduction_spin_splitting_meV": 0, "conduction_spin_splitting_coefficient_α_eV_Å": 0}, "ground_state": {"method": "r²SCAN", "program": "dft", "energy_above_hull_meV_per_atom": 25, "magnetic_order": "none"}, "notes_on_the_results": {"notes": ["Without the coupling, neither edge is a threefold level that lies clear of the other bands, so no split-off energy is given."]}, "run_times": {"this_property": ["r²SCAN+SOC single point with band energies (10 atoms, 48 k-points, with a search for the band edges over many further k-points): 5 s on 16 vCPUs (Intel Xeon)."]}}